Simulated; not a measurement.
{"formula": "Zr2Pt9Ag", "space_group": "P4/mmm", "property": "Bader charges", "method": {"name": "r²SCAN, with Bader's analysis of the density", "program": "our DFT code", "known_error": "In our tests on over 100 crystals, our DFT code's and VASP's mean charges of an element differed by 0.01 e in the median, and by about 0.3 e at most, in perchlorates, where our DFT code's match a calculation with all the electrons."}, "notes": ["Sites are numbered by element in the order of the structure's list, and are given only where an element's atoms differ by 0.05 e or more.", "A Bader charge is not an oxidation state: in a salt it's usually smaller, and in an alloy it also counts how the atoms share the space.", "Our own script averages the atoms' charges, and gives any maximum of the density on a bond between two like atoms of a non-metal or metalloid to those atoms.", "Electrons between the atoms, as in an electride, count as an atom's unless the density has a maximum there.", "The values leave out spin–orbit coupling."], "structure": {"cell": {"a": 4.009, "c": 11.996}, "sites": [["Zr", "2g", 0, 0, 0.3275], ["Pt", "1c", 0.5, 0.5, 0], ["Pt", "2e", 0, 0.5, 0.5], ["Pt", "2h", 0.5, 0.5, 0.3343], ["Pt", "4i", 0, 0.5, 0.1681], ["Ag", "1a", 0, 0, 0]], "relaxed_in": "r²SCAN", "starting_structure": "a calculated one from the Alexandria database"}, "values": {"mean_charges_e": {"Zr": 1.96, "Pt": -0.47, "Ag": 0.29}, "charges_of_unlike_sites_e": {"Pt1": -0.18, "Pt2": -0.6, "Pt3": -0.59, "Pt4": -0.41}, "mean_basin_volumes_Å3": {"Zr": 11.3, "Pt": 17.4, "Ag": 13.9}}, "ground_state": {"method": "r²SCAN", "program": "our DFT code", "energy_above_hull_meV_per_atom": 8, "magnetic_order": "none"}, "run_times": {"this_property": ["Our DFT code, r²SCAN single point with Bader charges (12 atoms, 432 k-points): 36 s on 4 vCPUs (Intel Xeon)."]}}